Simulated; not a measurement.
{"formula": "SrCr2O4", "space_group": "P2_1/m", "property": "band gap and magnetic moments under pressure", "method": {"name": "r²SCAN+U (U = 1 eV on Cr), from cells of slightly less and more volume with the shape and atoms relaxed, at 0 K", "program": "dft", "known_error": "In our tests of r²SCAN on nine mostly stiff crystals without moments, the gap's dE/d ln V was on average 1.0 eV from the measured one and its dE/dP 7 meV per GPa, though a soft crystal's error per GPa can be many times that, and those tests say nothing of a magnet's slopes."}, "notes": ["The remaining notes are on the crystal's structure and ground state.", "In our tests on oxides, the gap in r²SCAN with a U missed measured ones by 0.5 eV on average, and was about as often too wide as too narrow.", "r²SCAN+U can choose the wrong magnetic order, or give one to a crystal that really has none."], "caution": "Some of these results are doubtful; see the notes after them.", "structure": {"cell": {"a": 5.809, "b": 3.977, "c": 7.446, "beta": 101.38}, "sites": [["Sr", "2e", 0.2305, 0.25, 0.4267], ["Cr", "2e", 0.348, 0.25, 0.8765], ["Cr", "2e", 0.8457, 0.25, 0.8898], ["O", "2e", 0.0414, 0.25, 0.6984], ["O", "2e", 0.1478, 0.25, 0.0731], ["O", "2e", 0.5585, 0.25, 0.6967], ["O", "2e", 0.6421, 0.25, 0.074]], "relaxed_in": "r²SCAN+U (U = 1 eV on Cr)", "starting_structure": "a calculated one from the Open Quantum Materials Database"}, "values": {"gap_slope_with_pressure_meV_per_GPa": 3.9, "gap_slope_with_log_volume_eV": -0.59, "least_direct_gap_slope_with_log_volume_eV": -2.11, "log_moment_slope_with_log_volume": 0.19, "hydrostatic_bulk_modulus_GPa": 149}, "ground_state": {"method": "r²SCAN+U", "program": "dft", "energy_above_hull_meV_per_atom": 12, "band_gap_eV": 2.49, "magnetic_order": "antiferromagnetic"}, "notes_on_the_results": {"notes": ["With 2% less and more volume (steps of 0.02 in ln V), and the shape and atoms relaxed, in the same magnetic order, the pressure changes by +3.11 and −2.84 GPa, which is a bulk modulus of 149 GPa. Each 1% of volume changes a by 0.33%, b by 0.30% and c by 0.37%, and the angles too.", "The r²SCAN+U gap changes by +11 meV when squeezed and by −12 meV when stretched, so dE/d ln V is −0.59 eV and dE/dP is 3.9 meV per GPa.", "The least direct gap changes by +43 meV when squeezed and by −42 meV when stretched, so its dE/d ln V is −2.11 eV and its dE/dP is 14.2 meV per GPa.", "The integral of the spin density's size, which is 0.87 μB per atom, changes by −0.39% when squeezed and by +0.38% when stretched, so d ln m/d ln V is 0.19.", "A slope of under 1 eV in the volume is within the method's error, so even its sign is unsure.", "The remaining notes are on the crystal's structure and ground state.", "The crystal lies 12 meV per atom above another structure of this formula, a measured one (COD 2002205) in space group Pmmn."]}, "run_times": {"this_property": ["r²SCAN+U relaxation in a fixed cell, 7 runs (14 atoms, 240 k-points, spin-polarised): from 24 s (2 steps) to 53 s (5 steps) on 16 vCPUs (AMD EPYC), summing to 4.6 min.", "r²SCAN+U single point with band energies, 3 runs (14 atoms, 240 k-points, bands at 61 k-points, spin-polarised): 21 to 26 s each on 16 vCPUs (AMD EPYC), summing to 71 s.", "Together these used 93 vCPU-minutes."]}}